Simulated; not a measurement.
{"formula": "K2ZnSnBr6", "space_group": "R3", "property": "effective masses", "method": {"name": "r²SCAN+rVV10 without spin–orbit coupling or phonons, as the bare bands' conductivity masses, averaged over each edge's carriers at 300 K", "program": "The DFT code and BoltzTraP2 26.3.1", "known_error": "In our tests against HSE06 with spin–orbit coupling, r²SCAN's mean masses were 8% off for the electrons of 12 semiconductors and 13% off for the holes of nine, which were mostly too light."}, "notes": ["A carrier's mass is the harmonic mean over directions.", "The distance to the next band is the least at one k-point, among the states within 0.1 eV of the edge.", "Spin–orbit coupling on its heavy atoms can change the masses markedly.", "Coordinates of k are in the reciprocal axes of the conventional cell.", "The remaining notes are on the crystal's structure and ground state.", "The gap of a halide in r²SCAN+rVV10 is typically 25 to 35% too narrow, by our tests."], "caution": "The crystal's structure or ground state is in some doubt; see the notes after the results.", "structure": {"cell": {"a": 7.672, "c": 20.865}, "sites": [["K", "3a", 0, 0, 0], ["K", "3a", 0, 0, 0.4889], ["Zn", "3a", 0, 0, 0.2415], ["Sn", "3a", 0, 0, 0.7767], ["Br", "9b", 0.0591, 0.3446, 0.8902], ["Br", "9b", 0.0698, 0.7382, 0.3773]], "relaxed_in": "r²SCAN+rVV10", "starting_structure": "a calculated one from the Alexandria database"}, "values": {"electron_mass_mₑ": 0.68, "electron_masses_by_direction_mₑ": {"in the ab plane": 0.73, "along c": 0.6}, "electron_density_of_states_mass_mₑ": 1.3, "effective_density_of_conduction_states_at_300_K_per_cm3": 3.7e+19, "conduction_bottom_at": "zone-boundary point k = (0, 0, 1.5)", "distance_to_the_next_conduction_band_eV": 1.2, "hole_mass_mₑ": 2.9, "hole_masses_by_direction_mₑ": {"in the ab plane": 5.8, "along c": 1.4}, "hole_density_of_states_mass_mₑ": 9.3, "effective_density_of_valence_states_at_300_K_per_cm3": 7.1e+20, "valence_top_at": "near k = (0.12, 0.23, 1.49)", "distance_to_the_next_valence_band_eV": 1.11}, "ground_state": {"method": "r²SCAN+rVV10", "program": "dft", "energy_above_hull_meV_per_atom": 81, "magnetic_order": "none"}, "notes_on_the_results": {"notes": ["The remaining notes are on the crystal's structure and ground state.", "The crystal's relaxation moved far from the starting structure."]}, "run_times": {"this_property": ["r²SCAN+rVV10 single point with band energies, 2 runs (10 atoms, 3×3×3 k-mesh): 8 s (bands at 1 k-point) and 20 s (bands at 35 k-points) on 4 vCPUs (Intel Xeon).", "r²SCAN+rVV10 single point with band energies, 4 runs (10 atoms, 3×3×3 k-mesh): from 24 s (bands at 265 k-points) to 33 s (bands at 320 k-points) on 16 vCPUs (Intel Xeon), summing to 1.9 min.", "BoltzTraP2, band interpolation and Boltzmann transport (10 atoms, 2 bands, 522 irreducible k-points): 4 s on 4 vCPUs (Intel Xeon).", "Together these used 33 vCPU-minutes."]}}